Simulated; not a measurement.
{"formula": "YSc5In6", "space_group": "Immm", "property": "magnetic moments under pressure", "method": {"name": "r²SCAN, from cells of slightly less and more volume with the shape and atoms relaxed, at 0 K", "program": "dft", "known_error": "In our tests of r²SCAN on three strongly magnetic metals, the net moment's fall with pressure was within 12% of the measured one in two of them, but three times too small in YFe₂, and in 29 crystals whose d ln m/d ln V was 1 or more, another meta-GGA found no magnetic order in half, and typically differed by a factor of two in the rest."}, "notes": ["The remaining notes are on the crystal's structure and ground state.", "r²SCAN can give a metal moments that are too large, or that the real one lacks, and can choose the wrong order."], "values": {"log_moment_slope_with_log_volume": 0.52, "hydrostatic_bulk_modulus_GPa": 69.5}, "structure": {"cell": {"a": 4.576, "b": 8.772, "c": 13.745}, "sites": [["Y", "2a", 0, 0, 0], ["Sc", "2d", 0.5, 0, 0.5], ["Sc", "4i", 0, 0, 0.3328], ["Sc", "4j", 0.5, 0, 0.1701], ["In", "4h", 0, 0.2447, 0.5], ["In", "8l", 0, 0.2525, 0.1685]], "relaxed_in": "r²SCAN", "starting_structure": "a calculated one from the Alexandria database"}, "ground_state": {"method": "r²SCAN", "program": "dft", "energy_above_hull_meV_per_atom": 11, "magnetic_order": "antiferromagnetic"}, "notes_on_the_results": {"notes": ["With 2% less and more volume (steps of 0.02 in ln V), and the shape and atoms relaxed, in the same magnetic order, the pressure changes by +1.45 and −1.33 GPa, which is a bulk modulus of 69.5 GPa. Each 1% of volume changes a by 0.35%, b by 0.29% and c by 0.36%.", "The integral of the spin density's size, which is 0.28 μB per atom, changes by −1.01% when squeezed and by +1.07% when stretched, so d ln m/d ln V is 0.52."]}, "run_times": {"this_property": ["r²SCAN relaxation in a fixed cell, 6 runs (24 atoms, 162 k-points, spin-polarised): from 37 s (1 step) to 84 s (3 steps) on 16 vCPUs (AMD EPYC), summing to 6.1 min."]}}